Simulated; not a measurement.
{"formula": "MnPaSeS2", "space_group": "P2_1/m", "property": "electric field gradients and quadrupole couplings", "method": {"name": "r²SCAN", "program": "dft", "known_error": "In our tests on 74 crystals, none a known magnet or with a U, 83 quadrupole couplings lay typically 10% from the measured ones, but small ones can be far off, and in four salts with nearly degenerate d orbitals Fe's Mössbauer splittings were mostly 1.6 to 3 times too large."}, "notes": ["The gradients are for atoms at rest. Vzz is the tensor's principal value of largest size. A coupling is the size of eQVzz/h, for the isotope's tabulated quadrupole moment Q (Stone, IAEA, INDC(NDS)-0833, 2021). A site's number counts its element's sites in the structure's order.", "Spin–orbit coupling is left out, which can move the gradients at and beside Pa. In our tests it moved some heavy elements' by next to nothing, and Bi's in Bi₂Se₃ by over half.", "The gradients are those of the magnetic state, whose order, uneven filling of the orbitals or slight distortion can give a site a gradient or an asymmetry that the structure's symmetry forbids. Where it makes a site's atoms differ, the largest is given. An NQR line leaves out the hyperfine field of that order, which would split it.", "The remaining notes are on the crystal's structure and ground state.", "Few compounds of Pa have been made, so a missing competing phase is likelier than usual.", "A partly filled 5f shell has several states in r²SCAN, and a calculation can end in one that is up to 0.1 eV per atom above the lowest, with another gap and another ranking of the magnetic orders.", "r²SCAN puts the filled 5f levels of protactinium too high and the empty ones too low, so the real gap may be much wider than r²SCAN's.", "r²SCAN can choose the wrong magnetic order, or give one to a crystal that really has none."], "caution": "Some of these results are doubtful; see the notes after them.", "values": {"sites": {"Mn": {"Vzz_1e21_V_per_m2": -2.36, "asymmetry": 0.09, "Vzz_axis": "towards a neighbouring S", "isotope": "55Mn", "quadrupole_coupling_size_MHz": 18.8, "highest_NQR_line_MHz": 5.65}, "Pa": {"Vzz_1e21_V_per_m2": null}, "Se": {"Vzz_1e21_V_per_m2": -4.04, "asymmetry": 0.28}, "S1": {"Vzz_1e21_V_per_m2": 1.96, "asymmetry": 0.76, "isotope": "33S", "quadrupole_coupling_size_MHz": 3.29, "highest_NQR_line_MHz": 1.8}, "S2": {"Vzz_1e21_V_per_m2": -2.16, "asymmetry": 0.99, "isotope": "33S", "quadrupole_coupling_size_MHz": 3.62, "highest_NQR_line_MHz": 2.09}}}, "structure": {"cell": {"a": 7.373, "b": 3.808, "c": 8.418, "beta": 111.22}, "sites": [["Mn", "2e", 0.1947, 0.25, 0.181], ["Pa", "2e", 0.7663, 0.25, 0.2744], ["Se", "2e", 0.5645, 0.25, 0.8478], ["S", "2e", 0.0631, 0.25, 0.8613], ["S", "2e", 0.1843, 0.25, 0.4744]], "relaxed_in": "r²SCAN", "starting_structure": "a calculated one from the Alexandria database"}, "ground_state": {"method": "r²SCAN", "program": "dft", "energy_above_hull_meV_per_atom": 53, "magnetic_order": "antiferromagnetic"}, "notes_on_the_results": {"notes": ["In 10²¹ V/m², Vzz comes out as −35.9 (asymmetry 0.28) at Pa. That isn't given as a value, since the f shell may be partly filled, and this calculation can't be relied on for which of its orbitals are filled.", "By Löwdin's projections, Mn's d orbitals hold 5.38 electrons, and dxy + dx²−y² − (dxz + dyz)/2 − dz² is −0.01, with z along the axis of Vzz. These counts move charge from anions to cations, so they compare only between sites with like neighbours, and to about 0.03 electron. A positive imbalance makes Vzz more positive, but uneven p orbitals, which aren't counted, often outweigh it.", "Where the asymmetry is near 1, Vzz's sign and axis say little.", "The remaining notes are on the crystal's structure and ground state.", "The ground state's moments on protactinium are the spins alone, without the orbital moments that spin–orbit coupling brings. The real moments on protactinium, and their order, may be quite different, or they may vanish."]}, "run_times": {"this_property": ["r²SCAN single point with electric field gradients (20 atoms, 120 k-points, spin-polarised): 63 s on 16 vCPUs (Intel Xeon).", "r²SCAN single point (20 atoms, 120 k-points, spin-polarised): 68 s on 16 vCPUs (Intel Xeon).", "Together these used 35 vCPU-minutes."]}}